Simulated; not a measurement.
{"property": "capture of carriers at a defect's level", "host": "crystalline InGaZnO₄, with Ga and Zn ordered in rows", "formula": "InGaZnO4", "space_group": "P2/m", "defect": "Mg on a site of Zn next to an interstitial F", "symbol": "Mg_Zn–F_i", "level": "(0/-1)", "series": ["Capture at the levels of Mg_Zn–F_i in crystalline InGaZnO₄, with Ga and Zn ordered in rows", "Capture at the (0/-1) level of Mg_Zn in crystalline InGaZnO₄, with Ga and Zn ordered in rows, alone and with a neighbouring defect", "Capture at the (0/-1) level of F_i in crystalline InGaZnO₄, with Ga and Zn ordered in rows, alone and with a neighbouring defect"], "method": "Every value is calculated by DFT, and not measured, in our plane-wave PAW DFT code. Each is under its method's name: the screened hybrid HSE06; DD-r²SCAN, which is r²SCAN with a share of 1/ε∞ = 0.247 of unscreened exact exchange; the middle-range hybrid HISS; or plain r²SCAN, whose gap is too narrow. The cell has 168 sites, on r²SCAN's lattice, with one mean-value k-point and smooth cutoffs centred on 510 eV (HSE06 and HISS) and 570 eV (DD-r²SCAN and r²SCAN). Each charge's start came from a search of many sites, shapes and spins in r²SCAN and HSE06, on an earlier build. HSE06 relaxed those starts. To find two states that a downhill path joins, one charge's structure is then given the other charge and relaxed. Each method relaxed both states at those spins, and followed each along the line through the minima, with closed shells kept unpolarised. Lower electronic states were searched for at both minima's structures, and not at the other points. The points take a looser SCF tolerance than the default, which moved a test's energy by under 0.2 meV. Where the carrier leaves its orbital on the defect, the difference of the two curves is extended as a straight line. Levels have Kumagai and Oba's correction (Phys. Rev. B 89, 195205), and count from that method's own band edges. The ions beyond the cell are added, as a second vibration that a point charge displaces, to the relaxation energies, Huang–Rhys factors, light, barriers and cross-sections. Cross-sections follow Alkauskas, Yan and Van de Walle (Phys. Rev. B 90, 075202), on each method's anharmonic curves. All take HSE06's electron–phonon coupling with the bands within 26 meV of the edge, uncorrected for the cell's charge, and a point charge's Sommerfeld factor at HSE06's harmonic mean mass. That analysis is by our own code. There is no spin–orbit coupling, dispersion term, vibrational entropy or narrowing of the gap by vibrations.", "lab_check": {"result": "This kind missed most of the marks that were set before it was compared with measurements. Only its levels passed. The figures are HSE06's, mostly for Si, Ge and GaN, and no gate oxide or silicon nitride was checked.", "levels": "Passed in HSE06 and DD-r²SCAN, and missed in the other two. 55 of 57 were found, and missed by 0.13 eV on average (10% of the gap), and by up to 0.67. DD-r²SCAN's missed by 0.13, HISS's by 0.18 and r²SCAN's by 0.28. Differences within a host missed by 0.14 eV, which is 90% of their mean size, though those over 0.2 eV had the right sign in 93% of pairs. The only three in oxides (Ga₂O₃ and ZnO) were all about 0.4 eV too shallow (34 to 71% of their depth). HSE06's gaps of GaN and AlN are 8% too narrow, and the other hybrids' 5 to 16% too wide. Oxides' gaps may be further off.", "relaxation_energies": "Missed. 20 were too large by 0.17 eV on average (53% of the measured mean), as an offset and not a factor, and the other hybrids' were larger still. In GaN about 0.07 eV of that comes from how the measured ones are defined. Changes within a host were good to 28%, and those over 0.1 eV had the right sign in 96% of pairs. Ten phonon energies were 37% too low, largely as they leave out the ions beyond the cell.", "light": "Missed. All 16 energies were too low, by 0.45 eV on average (17%; DD-r²SCAN's missed by 12% and HISS's by 11%) and by up to 1.3 in ZnO, though changes over 0.2 eV within a host all had the right sign. Ten widths in GaN were within 11% on average, but their order was unreliable.", "cross_sections": "Missed badly. 30 of 44 got a value. The 16 that release under three times their relaxation energy were off by a median factor of 10, and by up to 10⁵. The other 14 were off by a median factor of about 6,000, and by up to 10¹⁰ or more, nearly all too low, as were all 7 at attractive centres.", "barriers": "Missed. The cross-sections' own had a value for only 11, which missed by 0.02 eV on average, or as much as their size. Of the 16 classical barriers on the curves, 8 were under 0.1 eV, and the rest were 0.12 to 2.3 eV. So a high barrier or a small cross-section here doesn't show that the real capture is slow."}, "known_error": "A random sample, of 69 levels of 25 defects, was repeated in HSE06 in a cell about twice as large, at one k-point. In gaps over 2 eV the levels moved by 0.3% of the gap on average, the relaxation energies by 1.5% of their mean and the barriers by 5% of theirs. In narrower gaps those were 1.3%, 7% and 27%, the last mostly in a few cases. Cross-sections typically moved under twofold, but at worst by over 10⁵ (in Ge). By the later, fuller set of those repeats, about one in nine distances between the minima, and one in seven Huang–Rhys factors, moved by 10% or more. Searching 26 crossings in all coordinates changed their barriers by about 20% of their mean, and lowered 5 by over 0.1 eV. In a small cell, VASP's HSE06 repeated 172 sums of the two relaxation energies to 0.3% of their mean in the wider gaps, and to 0.5% in the narrower. In one more it ended in another electronic state, and was 55% higher. A barrier that rests on an extended curve is rough. Searching 61 defects again, with three times the random moves, found a lower state at 7 of their 183 stable charges (4%).", "definitions": "Q is the mass-weighted distance along the straight line from the higher charge's minimum (x = 0) to the lower's (x = 1). A charge's relaxation energy is its energy at the other's structure above its own minimum. Its phonon energy is from the cell's curvature along Q about that minimum, and its Huang–Rhys factor counts the phonons in its relaxation. A barrier on the curves is the least classical energy at which the two states meet, with the carrier at its band's edge. Tunnelling or a crossing off the line can make a real activation energy far lower, and a repulsive centre's field adds to it. Marcus's is (released − λ)²/4λ, for the mean relaxation energy λ, where the two are within twofold. A capture is inverted if it releases more than the final charge's relaxation energy. Light's energies are vertical ones, between the level and that band's edge. They're given where they lie in the gap and both charges keep the carrier on the defect, and don't show that it glows. A width is at half height, for a Gaussian. It takes one vibration along the line for all those in the cell, and so is narrower than they would give wherever soft and stiff ones both take part. A cross-section is for direct capture by many phonons alone, into one final structure, and is the coefficient over √(3kT/m), with the density-of-states mass. It leaves out capture through excited or hydrogen-like states, other vibrations, Auger capture and light, so a real one can be far larger. The carrier is taken to be in its band, though many oxides trap holes by themselves. A host's atom between the sites, with an empty site beside it, has sometimes just swung aside by about 1 Å, with its bonds whole. A small v is a vacancy.", "notes_with_values_in_HSE06_unless_they_name_another_method": ["Some of these results are doubtful; see the notes after them."], "band_gap_eV": {"HSE06": 3.02, "DD-r²SCAN": 4.08, "HISS": 4.04, "r²SCAN": 1.79}, "level_above_valence_band_eV": {"HSE06": 0.92, "DD-r²SCAN": 1.55, "HISS": 1.45, "r²SCAN": 0.17}, "distance_between_the_minima_u½Å": {"HSE06": 5.34, "DD-r²SCAN": 5.24, "HISS": 5.33, "r²SCAN": 1.31}, "longest_move_of_an_atom_Å": {"HSE06": 0.57, "DD-r²SCAN": 0.54, "HISS": 0.53, "r²SCAN": 0.13}, "part_of_each_relaxation_energy_from_ions_beyond_the_cell_eV": 0.26, "states": [{"charge": 0, "net_spin_μB": 1, "structure_in_HSE06": "One Mg lies on a 5-fold site of Zn, with 1 F at 1.88 Å and 5 O at 1.96 to 2.18 Å. One F lies between the sites, with 1 Ga at 1.85 Å, 1 Mg at 1.88 Å, 1 Zn at 2.17 Å and 3 O at 2.27 to 2.40 Å. Those two atoms are 1.88 Å apart. Of the host's other atoms, these have drawn apart: Ga–O from 1.89 to 2.74 Å.", "relaxation_is_a_rough_one_from_an_extended_curve_in": "HSE06 and r²SCAN", "relaxation_energy_eV": {"HSE06": 1.07, "DD-r²SCAN": 1.22, "HISS": 1.4, "r²SCAN": 0.36}, "phonon_energy_meV": {"HSE06": 19, "DD-r²SCAN": 21, "HISS": 22, "r²SCAN": 22}, "Huang_Rhys_factor": {"HSE06": 46.0, "DD-r²SCAN": 49.0, "HISS": 56.0, "r²SCAN": 8.2}}, {"charge": -1, "net_spin_μB": 0, "structure_in_HSE06": "One Mg lies on a 5-fold site of Zn, with 1 F at 1.91 Å and 5 O at 2.02 to 2.22 Å. One F lies between the sites, with 1 Mg at 1.91 Å, 1 Ga at 1.94 Å, 1 Zn at 2.00 Å and 6 O at 2.32 to 2.49 Å. Those two atoms are 1.91 Å apart.", "relaxation_energy_eV": {"HSE06": 1.86, "DD-r²SCAN": 1.89, "HISS": 1.93, "r²SCAN": 0.41}, "phonon_energy_meV": {"HSE06": 32, "DD-r²SCAN": 34, "HISS": 35, "r²SCAN": 27}, "Huang_Rhys_factor": {"HSE06": 53.0, "DD-r²SCAN": 52.0, "HISS": 52.0, "r²SCAN": 9.3}}], "electron_capture": {"reaction": "Mg_Zn–F_i(0) + e⁻ → Mg_Zn–F_i(-1)", "centre": "neutral", "energy_released_eV": {"HSE06": 2.1, "DD-r²SCAN": 2.53, "HISS": 2.6, "r²SCAN": 1.62}, "barrier_on_the_curves_eV": {"HSE06": 0.01, "DD-r²SCAN": 0.08, "HISS": 0.09}, "Marcus's_barrier_eV": {"HSE06": 0.07, "DD-r²SCAN": 0.15, "HISS": 0.13, "r²SCAN": 0.98}, "emitted_light_eV": {"HSE06": 0.24, "DD-r²SCAN": 0.64, "HISS": 0.66, "r²SCAN": 1.21}, "its_width_at_0_K_eV": {"DD-r²SCAN": 0.49, "HISS": 0.49, "r²SCAN": 0.36}, "absorbed_light_that_frees_the_carrier_eV": {"DD-r²SCAN": 3.75, "HISS": 3.99}, "no_cross_section": "No usable electron–phonon coupling was obtained."}, "hole_capture": {"reaction": "Mg_Zn–F_i(-1) + h⁺ → Mg_Zn–F_i(0)", "centre": "attractive", "energy_released_eV": {"HSE06": 0.92, "DD-r²SCAN": 1.55, "HISS": 1.45, "r²SCAN": 0.17}, "barrier_rests_on_an_extended_curve_in": "HSE06, DD-r²SCAN, HISS and r²SCAN", "barrier_on_the_curves_eV": {"HSE06": 0.01, "DD-r²SCAN": 0.02, "HISS": 0.0, "r²SCAN": 0.03}, "Marcus's_barrier_eV": {"HSE06": 0.05, "DD-r²SCAN": 0.0, "HISS": 0.01, "r²SCAN": 0.03}, "emitted_light_eV": {"DD-r²SCAN": 0.33}, "absorbed_light_that_frees_the_carrier_eV": {"HSE06": 2.78, "DD-r²SCAN": 3.44, "HISS": 3.38, "r²SCAN": 0.59}, "doubts_on_the_cross_section": "A value over 2.1e-14 cm² passes what s-wave scattering allows at 300 K, so it only shows that the capture is very fast.", "direct_multiphonon_cross_section_at_300_K_cm²": {"HSE06": 9e-13, "DD-r²SCAN": 5.5e-13, "HISS": 1e-12}, "its_range_among_the_hybrids_in_decades": 0.3, "in_HSE06": {"coupling_eV_per_u½Å": 0.023, "coupling_taken_at": "Mg_Zn–F_i(0)", "Sommerfeld_factor_at_300_K": 18.0, "coefficient_at_300_K_cm³_per_s": 7.3e-06, "cross_section_cm²": {"150 K": 2e-12, "450 K": 5.5e-13}, "its_activation_energy_near_300_K_eV": -0.03}}, "agreement_between_methods": {"the_level_lies": {"in the gap's lower half": "HSE06, DD-r²SCAN, HISS and r²SCAN"}, "the_lower_barrier_on_the_curves_is": {"neither, within 0.05 eV or both too high": "HSE06", "the hole's": "DD-r²SCAN, HISS and r²SCAN"}, "the_electron's_capture_is": {"inverted": "HSE06, DD-r²SCAN, HISS and r²SCAN"}, "the_hole's_capture_is": {"not inverted": "HSE06 and r²SCAN", "inverted": "DD-r²SCAN and HISS"}, "range_of_λ_among_the_hybrids_as_percent_of_its_mean": 13}, "atoms_in_HSE06": {"orbital_that_takes_the_carrier": "By Löwdin's projections at x = 0.4 and one k-point, which can make like atoms differ, it has 53% on O5 (mostly p) and 28% on O9 (mostly p), and 4% on the half of the atoms that is furthest from the defect.", "bonds_and_near_distances_that_change_most_Å_from_0_to_-1": ["Ga1–O5 2.744 → 1.974", "O5–O9 2.27 → 2.63", "Ga2–O9 2.484 → 2.246", "Zn1–F1 2.172 → 2.003", "Zn2–O6 2.268 → 2.173", "Ga1–F1 1.850 → 1.943", "Ga1–O6 1.883 → 1.975"], "columns": "atom | place at x = 0, in Å from the defect's middle | move to x = 1, in Å | moments at x = 0 and 1, in μB | Bader charges likewise", "nearest_atoms": ["Mg1 | 0.88 -0.31 0.08 | -0.12 0.01 -0.06 | 0.01 0.00 | 1.76 1.76", "F1 | -0.88 0.31 -0.08 | 0.07 0.29 -0.48 | 0.03 0.00 | -0.81 -0.84", "Ga1 | -2.67 -0.14 0.03 | 0.25 -0.18 0.00 | 0.00 0.00 | 2.03 2.04", "O1 | 2.58 -1.26 0.35 | -0.05 0.02 -0.01 | 0.00 0.00 | -1.42 -1.41", "O2 | 1.03 1.70 0.38 | 0.01 0.01 0.05 | 0.00 0.00 | -1.40 -1.40", "O3 | 0.82 -0.39 -1.96 | 0.06 -0.02 -0.06 | 0.01 0.00 | -1.36 -1.35", "Zn1 | -0.81 2.48 -0.01 | -0.02 0.04 0.00 | 0.00 0.00 | 1.40 1.40", "O4 | 0.94 -0.25 2.25 | -0.05 -0.03 -0.02 | 0.00 0.00 | -1.38 -1.39", "O5 | -0.59 -1.84 0.58 | -0.32 0.30 -0.24 | 0.59 0.00 | -0.99 -1.40", "O6 | -2.74 1.73 0.27 | 0.03 -0.12 0.07 | 0.00 0.00 | -1.34 -1.34", "O7 | -2.55 -0.36 -1.89 | -0.02 -0.03 -0.05 | 0.00 0.00 | -1.33 -1.32", "O8 | -2.52 -0.33 2.08 | 0.02 -0.02 0.10 | 0.00 0.00 | -1.33 -1.34", "Zn2 | -2.52 1.64 2.52 | 0.01 -0.03 -0.02 | 0.00 0.00 | 1.36 1.36", "Ga2 | -0.81 -3.49 -0.13 | -0.06 0.17 0.15 | 0.01 0.00 | 1.96 1.98", "O9 | -0.86 -3.25 2.34 | -0.02 -0.08 -0.07 | 0.31 0.00 | -1.17 -1.35", "O10 | -0.79 -1.23 4.52 | 0.01 -0.04 -0.01 | 0.00 0.00 | -1.31 -1.31", "O11 | -2.44 1.59 4.52 | 0.00 0.01 0.00 | 0.00 0.00 | -1.31 -1.31"]}, "curves_in_HSE06": {"columns": "x | Q in u½Å | the cell's energy in eV above its own minimum, of Mg_Zn–F_i(0) | of Mg_Zn–F_i(-1). Brackets mark a point that the curve leaves out, as one charge's electrons are changing their state there or before it, and a dash one that wasn't obtained.", "points": ["-1.19 | -6.34 | 2.608 | (6.312)", "-0.90 | -4.83 | 1.419 | (4.905)", "-0.63 | -3.35 | 0.630 | 3.693", "-0.36 | -1.93 | 0.191 | 2.682", "0.00 | 0.00 | 0.000 | 1.600", "0.20 | 1.07 | 0.045 | 1.122", "0.40 | 2.14 | 0.162 | 0.712", "0.60 | 3.21 | 0.328 | 0.367", "0.80 | 4.27 | 0.522 | 0.109", "1.00 | 5.34 | (0.686) | 0.000", "1.24 | 6.61 | (0.957) | 0.253", "1.35 | 7.22 | – | 0.645", "1.48 | 7.92 | – | 1.466", "1.60 | 8.53 | – | 2.680"]}, "host_crystal": {"primitive_cell_Å": ["6.6346 0.0248 0.0275", "-1.6479 2.8543 0.0000", "1.6985 0.9806 8.6074"], "supercell_matrix": [[-2, -3, 1], [0, 3, -1], [-1, -3, -1]], "nearest_image_Å": 13.2, "means_over_directions_in_r²SCAN": {"optical_permittivity": 4.05, "static_permittivity": 11.9, "mean_longitudinal_optical_phonon_meV": 70}, "masses_of_one_band_and_valley_in_HSE06": {"electron": {"density_of_states": 0.25, "harmonic_mean": 0.25}, "hole": {"density_of_states": 2.1, "harmonic_mean": 1.7}}}, "notes_on_the_results": {"notes_with_values_in_HSE06_unless_they_name_another_method": ["The search for starts, in HSE06 or r²SCAN, met a state well under its own lowest Mg_Zn–F_i(0), at this charge or another, in which the host had rearranged further or another defect had formed. That state wasn't taken as a start.", "In DD-r²SCAN and HISS the carrier changes its orbital on the defect between the minima. The curves keep to one orbital, so barriers beyond that change are less sure.", "In r²SCAN an atom ended over 0.25 Å from its start, so the values are for another structure than HSE06's."]}, "run_times": ["HSE06 relaxation and search for lower electronic states in our DFT code, 3 runs (169 atoms): 24 to 30 s each on one H100.", "HSE06 in our DFT code: both charges' relaxations, the points of both curves, and the searches for lower electronic states (169 atoms): 236 s on one H100.", "HSE06 relaxation of the perfect supercell, and band edges in the primitive cell, in our DFT code (168 atoms): 20 s on one H200.", "HSE06 electron–phonon couplings with the band edges in our DFT code (169 atoms): 158 s on one H100.", "DD-r²SCAN in our DFT code: both charges' relaxations, the points of both curves, and the searches for lower electronic states (169 atoms): 332 s on one H100.", "DD-r²SCAN relaxation of the perfect supercell, and band edges in the primitive cell, in our DFT code (168 atoms): 20 s on one H200.", "HISS in our DFT code: both charges' relaxations, the points of both curves, and the searches for lower electronic states (169 atoms): 337 s on one H100.", "HISS relaxation of the perfect supercell, and band edges in the primitive cell, in our DFT code (168 atoms): 41 s on one H200.", "r²SCAN in our DFT code: both charges' relaxations, the points of both curves, and the searches for lower electronic states (169 atoms): 1,176 s on 32 vCPUs (AMD EPYC 9755).", "r²SCAN relaxation of the perfect supercell, and band edges in the primitive cell, in our DFT code (168 atoms): 36 s on 32 vCPUs (AMD EPYC)."]}